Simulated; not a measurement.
{"formula": "Ti2Rh9Cu", "space_group": "P4/mmm", "property": "band gap", "method": {"name": "HSE06, without phonons or spin–orbit coupling", "program": "dft", "known_error": "In our tests HSE06 closed several narrow gaps, of up to 0.3 eV, and an optical one of 0.75 eV. A zero can also be false where the real crystal has a lower symmetry."}, "structure": {"cell": {"a": 3.802, "c": 11.4}, "sites": [["Ti", "2g", 0, 0, 0.3309], ["Rh", "1c", 0.5, 0.5, 0], ["Rh", "2e", 0, 0.5, 0.5], ["Rh", "2h", 0.5, 0.5, 0.3327], ["Rh", "4i", 0, 0.5, 0.1651], ["Cu", "1a", 0, 0, 0]], "relaxed_in": "r²SCAN", "starting_structure": "a calculated one from the Alexandria database"}, "values": {"band_gap_eV": 0.0}, "ground_state": {"method": "r²SCAN", "program": "dft", "energy_above_hull_meV_per_atom": 22, "band_gap_eV": 0.0, "magnetic_order": "none"}, "run_times": {"this_property": ["HSE06 single point with band energies (12 atoms, 147 k-points, bands at 13 k-points): 65 s on 16 vCPUs (AMD EPYC)."]}}